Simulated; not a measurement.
{"formula": "Sc2In3Al", "space_group": "Cmmm", "property": "Bader charges", "method": {"name": "r²SCAN, with Bader's analysis of the density", "program": "our DFT code", "known_error": "In our tests on over 100 crystals, our DFT code's and VASP's mean charges of an element differed by 0.01 e in the median, and by about 0.3 e at most, in perchlorates, where our DFT code's match a calculation with all the electrons."}, "notes": ["Sites are numbered by element in the order of the structure's list, and are given only where an element's atoms differ by 0.05 e or more.", "A Bader charge is not an oxidation state: in a salt it's usually smaller, and in an alloy it also counts how the atoms share the space.", "Our own script averages the atoms' charges, and gives any maximum of the density on a bond between two like atoms of a non-metal or metalloid to those atoms.", "Electrons between the atoms, as in an electride, count as an atom's unless the density has a maximum there."], "structure": {"cell": {"a": 4.365, "b": 13.301, "c": 4.416}, "sites": [["Sc", "4i", 0, 0.3467, 0], ["In", "2c", 0.5, 0, 0.5], ["In", "4j", 0, 0.172, 0.5], ["Al", "2a", 0, 0, 0]], "relaxed_in": "r²SCAN", "starting_structure": "a calculated one, made by putting other elements into a structure from the Materials Project or the Crystallography Open Database and relaxing it with the learned potential PET-OMat"}, "values": {"mean_charges_e": {"Sc": 1.34, "In": -0.81, "Al": -0.26}, "charges_of_unlike_sites_e": {"In1": -0.67, "In2": -0.88}, "mean_basin_volumes_Å3": {"Sc": 13.0, "In": 27.1, "Al": 20.9}}, "ground_state": {"method": "r²SCAN", "program": "our DFT code", "energy_above_hull_meV_per_atom": 40, "magnetic_order": "none"}, "run_times": {"this_property": ["Our DFT code, r²SCAN single point with Bader charges (6 atoms, 672 k-points): 16 s on 4 vCPUs (AMD EPYC)."]}}